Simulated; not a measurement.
{"formula": "B6P", "space_group": "R-3m", "property": "an insulator's band gap by Slater's half-occupation idea, a semilocal stand-in for GW", "method": {"name": "the DFT-1/2 method, starting from the crystal as relaxed in r²SCAN", "program": "VASP 6.6.1; Quantum ESPRESSO 7.5 for the free atoms' tabulated potentials", "run_in": "PBEsol-1/2", "in_general": "Ferreira, Marques and Teles's method (2008) adds to PBEsol the change in an atom's potential on losing half an electron, cut off to give the widest gap. It is self-consistent, without spin–orbit coupling. Against Tran and Blaha's measured gaps (2017), ours average 0.3 eV too wide for 32 semiconductors (at worst 1.0), and too narrow for five wide-gap oxides (0.5), seven wide-gap halides (1.0), and copper(I) oxide and halides (0.9). Quantum ESPRESSO's atomic code gives that change in the potential, and VASP the levels. Our own scripts trim the change, add it to the PAW data, choose the shells and radii, and find the band edges.", "caveats": ["Its base functional and its rule for d shells were kept here partly because the alternatives overshot measured gaps further, and this crystal may have been among those compared."]}, "structure": {"cell": {"a": 5.98, "c": 11.829}, "sites": [["B", "18h", 0.1046, 0.8954, 0.3826], ["B", "18h", 0.1555, 0.8445, 0.5284], ["P", "6c", 0, 0, 0.0949]], "relaxed_in": "r²SCAN", "starting_structure": "a calculated one from the Materials Project"}, "values": {"band_gap_in_PBEsol-1/2_in_eV": 3.42, "excess_of_the_least_direct_gap_over_the_band_gap_in_PBEsol-1/2_in_eV": 0.05}, "notes_on_the_results": {"notes": ["Band gap in PBEsol-1/2, by VASP, on the structure that r²SCAN gave: 3.42 eV, indirect, from a point near k = (0, 0.12, 0.33) to the zone-boundary point k = (0.5, 0, 0.5). The least direct gap is 3.47 eV, at the zone-boundary point k = (0.5, 0, 0.5). Here k is in the reciprocal axes of the conventional cell.", "In plain PBEsol, the valence top's projection on the atoms' orbitals is 93% B p. A quarter of an electron was taken from B 2p, since its atoms are bonded to corrected atoms and share the hole with them.", "The radius was scanned on a coarser k-mesh, where plain PBEsol gives a gap of 2.42 eV. With B 2p's potential cut off at 1.66, 1.94 and 2.27 Å, the gap is 3.33, 3.42 and 3.29 eV, so 1.91 Å was taken, at the peak of a curve through those.", "With the correction, the projection is 78% B p and 17% P p at the valence top, and 50% B p, 23% P p and 13% B s at the conduction bottom.", "Band gap in r²SCAN itself, by our DFT code in the ground state: 2.67 eV, indirect, from the zone-boundary point k = (0, 0, 1.5) to the zone-boundary point k = (0.5, 0, 0.5)."]}, "run_times": {"this_calculation": ["VASP, PBEsol-1/2 ground state and band-edge search, with the coarser runs that choose the correction (14 atoms, 80 k-points): 1.8 min on 16 vCPUs (AMD EPYC)."]}}